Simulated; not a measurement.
{"material": "amorphous SiO₂/largely crystalline HfO₂ with an oxide layer of 50% Hg and 50% Lu", "family": "dipole layers between amorphous silica and largely crystalline hafnia", "design": {"dopant": "Lu", "codopant": "Hg", "share": 50}, "added_cations_1e14_per_cm2": {"Hg": 3.63, "Lu": 3.63}, "method": "Learned potentials made this structure. NEP89 quenched the two films, and PET-MAD relaxed them, and then, with every mass set to 25 u, melted the middle of the stack at 5000 K, held it at 3200 K for 4.5 ps, cooled it to 1400 K in 9 ps and then to 100 K, and relaxed it. r²SCAN at 500 eV (PAW, Γ point, dipole correction) then relaxed it for up to 12 steps, towards 0.12 eV/Å. Atoms tagged 0 stayed where the potentials put them, and those tagged 2 moved as one body. The undoped stacks' and crystalline oxides' values were calculated beforehand in the DFT code, with the same PAW files. A threshold shift is the vacuum step of a blank, which is the same stack with a layer of HfO₂, less this stack's.", "check_against_measurements": "This method missed its check: for six elements, differences between mean shifts were 0.32 V off, where 0.25 was allowed and predicting no change gives 0.44. That supports a large change's direction, and not its size. The other quantities are unchecked. No measured shift was compared for Hg. No measured shift was compared for Lu.", "limits": "There is no silicon channel, gate metal or fixed charge, and the layer was put at the interface by hand. The potentials have no explicit long-range electrostatics. PET-MAD's energies favour large dipoles more than r²SCAN's do, so it probably exaggerates differences between layers. The slab's free faces can set its gap. The melt's height is fixed by an assumed volume for each oxide, which the added thickness mostly repeats.", "note": "This is one small glass. Its step scatters from glass to glass by 0.6 to 1.2 V, depending on the layer, so only the mean of many is a prediction. A state's shares are as the DFT code divides it among the atoms, and another division would give other shares.", "zero_of_the_shifts": "The blank only adds HfO₂ to HfO₂, which should shift nothing, yet its vacuum step lies 0.26 ± 0.05 V from that of the stack with no layer, for an unknown cause. So the zero of these shifts is unsure by about that much, and those from the blank were mostly more negative than the measured ones.", "r2SCAN": {"vacuum_step_hafnia_less_silica_eV": -0.968, "slab_gap_eV": 1.911, "highest_filled_state_shares": {"O": 0.94, "Si": 0.0, "Hf": 0.06, "Lu": 0.0, "Hg": 0.0}, "lowest_empty_state_shares": {"O": 0.47, "Si": 0.0, "Hf": 0.05, "Lu": 0.01, "Hg": 0.47}, "threshold_shift_V": -0.886, "largest_force_left_eV_per_angstrom": 0.212, "dopants": {"Hg": {"effective_coordination_number": 2.43, "oxygen_bond_angstrom": 2.107, "share_of_its_oxygens_on_Si": 0.2, "share_of_its_oxygens_on_Hf": 0.8}, "Lu": {"effective_coordination_number": 5.11, "oxygen_bond_angstrom": 2.206, "share_of_its_oxygens_on_Si": 0.47, "share_of_its_oxygens_on_Hf": 0.63}}, "Si_O_Si_bridges": 43, "oxygens_on_one_Si": 10, "O_O_bonds": 0}, "structure_from_the_learned_potentials": {"cell_angstrom": [10.5, 10.5, 29.0], "elements": "O O O O O O O O O O Si O O Si O Si O Si Si Si O O Si O Si Si O O O O O O O O O Si Si Si Si O O O O Si Si Si Si O O O O O O Si O Si Si Si O Si Si O O O Si O O O O O O O Hf O O Hf O O O Hf Hf O Hf O Hf Hf Hf Hf O Hf O O Hf O O O Hf Hf Hf O O O O O O O O O O O O Hf Hf O Hf Hf O O O Hf O O Hf O O O O O Hf O O O O O O Hf O O Hf O O O O Hf O Lu Hg O O Hg Lu Hg Hg Lu O O O Lu O O O O", "tags": "000000101001100110010111001110000001011111110011010100101011101010111111111211222211112211212122112222211112221211221211111121212122122122112222111111111111111111", "positions_angstrom": [[5.554, 1.892, 6.264], [6.562, 4.452, 5.756], [10.26, 9.547, 7.701], [0.335, 1.472, 8.82], [4.855, 10.169, 7.629], [3.696, 0.195, 5.288], [9.332, 2.459, 11.456], [0.95, 10.071, 5.375], [2.728, 9.598, 14.492], [6.982, 8.707, 7.73], [5.445, 3.518, 6.558], [1.52, 7.264, 14.811], [6.162, 9.591, 9.929], [2.313, 3.588, 6.192], [0.058, 5.784, 7.967], [3.454, 7.193, 9.671], [3.404, 4.755, 12.911], [0.138, 5.9, 6.353], [1.889, 1.726, 8.424], [4.26, 6.036, 12.511], [4.656, 7.613, 8.534], [0.134, 6.856, 10.605], [1.75, 6.701, 16.341], [8.096, 3.75, 9.508], [2.177, 0.62, 5.748], [10.296, 10.442, 9.03], [8.012, 1.753, 13.611], [2.827, 8.612, 10.186], [6.952, 1.509, 10.878], [8.821, 9.131, 5.671], [3.919, 3.954, 6.1], [5.776, 3.847, 8.148], [0.394, 7.495, 6.003], [2.238, 0.575, 7.356], [6.264, 9.827, 5.488], [2.452, 8.189, 13.838], [7.304, 8.705, 6.116], [2.849, 1.598, 11.384], [0.656, 5.853, 9.482], [2.156, 0.152, 11.814], [8.66, 0.106, 9.268], [6.496, 5.649, 10.2], [4.107, 6.49, 10.967], [2.05, 3.843, 13.15], [7.601, 5.665, 6.198], [6.919, 4.729, 8.952], [7.45, 0.023, 10.321], [7.466, 8.676, 16.825], [7.612, 5.646, 7.821], [0.785, 4.828, 13.277], [9.173, 5.46, 5.752], [1.439, 8.278, 12.49], [2.057, 3.175, 7.739], [10.387, 9.056, 6.159], [0.418, 9.639, 10.262], [5.102, 0.3, 6.144], [7.124, 5.927, 11.673], [5.566, 8.991, 8.494], [2.28, 6.181, 9.17], [1.694, 9.255, 11.156], [8.148, 1.488, 12.034], [7.103, 7.134, 5.661], [4.152, 1.584, 12.313], [1.957, 2.213, 5.326], [9.214, 3.871, 10.669], [1.336, 4.87, 5.842], [3.798, 7.339, 13.413], [7.761, 7.381, 11.996], [1.902, 2.831, 11.875], [0.144, 4.384, 10.122], [2.847, 1.615, 9.74], [8.436, 6.511, 17.692], [3.777, 1.128, 18.194], [5.019, 7.825, 19.988], [6.61, 2.785, 18.621], [1.369, 7.218, 22.18], [3.35, 5.906, 18.838], [4.811, 4.157, 20.378], [8.369, 5.852, 23.656], [10.12, 4.553, 23.284], [4.872, 1.969, 22.183], [4.872, 5.849, 23.652], [10.089, 6.272, 19.21], [8.455, 1.856, 20.143], [4.649, 5.699, 17.26], [10.187, 2.816, 19.32], [6.618, 9.801, 23.282], [6.622, 4.556, 23.283], [8.289, 10.312, 11.784], [6.631, 0.972, 19.554], [6.618, 8.329, 21.89], [5.092, 7.621, 17.299], [1.368, 1.967, 22.184], [8.469, 7.329, 20.093], [1.368, 8.658, 23.705], [8.367, 0.6, 23.659], [3.138, 7.929, 19.211], [6.717, 7.775, 18.684], [10.117, 9.803, 23.283], [3.12, 3.078, 21.898], [10.12, 3.079, 21.896], [8.366, 8.658, 23.702], [4.873, 3.409, 23.709], [1.329, 7.357, 20.059], [7.692, 9.676, 19.435], [3.378, 3.256, 18.094], [6.223, 5.749, 18.64], [4.866, 0.6, 23.655], [10.12, 8.328, 21.893], [3.119, 8.33, 21.893], [9.098, 7.141, 14.484], [8.369, 7.217, 22.177], [2.893, 4.148, 19.867], [1.513, 2.422, 20.098], [4.868, 7.217, 22.178], [3.12, 4.553, 23.285], [4.619, 1.124, 16.232], [1.37, 5.848, 23.653], [0.885, 4.675, 19.218], [6.686, 4.312, 19.892], [5.866, 5.719, 12.701], [8.52, 4.987, 11.774], [9.258, 7.803, 16.274], [2.832, 9.926, 18.79], [8.37, 3.41, 23.709], [10.155, 9.612, 15.807], [10.117, 5.8, 21.697], [5.64, 9.922, 14.352], [8.37, 1.966, 22.184], [2.105, 1.273, 16.939], [1.369, 3.407, 23.712], [3.112, 0.551, 21.698], [7.466, 1.041, 16.362], [3.119, 5.802, 21.698], [10.115, 0.551, 21.699], [9.586, 9.602, 19.88], [4.869, 8.657, 23.706], [6.616, 0.551, 21.698], [6.129, 10.12, 16.301], [5.74, 4.649, 15.995], [1.366, 0.598, 23.657], [6.621, 5.801, 21.695], [6.622, 3.08, 21.895], [3.118, 9.804, 23.283], [10.155, 8.446, 18.361], [1.807, 3.324, 16.537], [6.562, 2.844, 16.059], [8.846, 4.511, 19.542], [4.76, 1.509, 20.041], [8.665, 4.496, 16.97], [10.176, 6.519, 12.707], [6.699, 8.659, 13.188], [9.164, 0.474, 14.702], [1.096, 9.991, 17.395], [2.756, 5.428, 16.258], [2.269, 7.937, 17.257], [0.274, 6.301, 16.905], [3.694, 0.923, 14.265], [5.517, 10.352, 18.228], [2.331, 2.868, 14.474], [10.376, 0.567, 18.854], [10.234, 3.016, 17.263]]}, "structure_after_r2SCAN": {"cell_angstrom": [10.5, 10.5, 29.0], "elements": "O O O O O O O O O O Si O O Si O Si O Si Si Si O O Si O Si Si O O O O O O O O O Si Si Si Si O O O O Si Si Si Si O O O O O O Si O Si Si Si O Si Si O O O Si O O O O O O O Hf O O Hf O O O Hf Hf O Hf O Hf Hf Hf Hf O Hf O O Hf O O O Hf Hf Hf O O O O O O O O O O O O Hf Hf O Hf Hf O O O Hf O O Hf O O O O O Hf O O O O O O Hf O O Hf O O O O Hf O Lu Hg O O Hg Lu Hg Hg Lu O O O Lu O O O O", "tags": "000000101001100110010111001110000001011111110011010100101011101010111111111211222211112211212122112222211112221211221211111121212122122122112222111111111111111111", "positions_angstrom": [[5.554, 1.892, 6.264], [6.562, 4.452, 5.756], [10.26, 9.547, 7.701], [0.335, 1.472, 8.82], [4.855, 10.169, 7.629], [3.696, 0.195, 5.288], [9.296, 2.513, 11.502], [0.95, 10.071, 5.375], [2.662, 9.567, 14.51], [6.982, 8.707, 7.73], [5.445, 3.518, 6.558], [1.473, 7.207, 14.569], [6.167, 9.616, 9.918], [2.313, 3.588, 6.192], [0.058, 5.784, 7.967], [3.447, 7.225, 9.626], [3.472, 4.796, 12.718], [0.138, 5.9, 6.353], [1.889, 1.726, 8.424], [4.322, 6.108, 12.453], [4.656, 7.613, 8.534], [0.164, 6.907, 10.518], [1.942, 6.56, 16.024], [8.11, 3.762, 9.497], [2.177, 0.62, 5.748], [10.296, 10.442, 9.03], [7.886, 1.785, 13.611], [2.789, 8.666, 10.022], [6.94, 1.555, 10.837], [8.821, 9.131, 5.671], [3.919, 3.954, 6.1], [5.776, 3.847, 8.148], [0.394, 7.495, 6.003], [2.238, 0.575, 7.356], [6.264, 9.827, 5.488], [2.468, 8.195, 13.73], [7.304, 8.705, 6.116], [2.963, 1.599, 11.296], [0.682, 5.849, 9.456], [2.272, 0.16, 11.771], [8.658, 0.127, 9.241], [6.463, 5.628, 10.191], [4.146, 6.667, 10.958], [2.154, 3.846, 12.947], [7.601, 5.665, 6.198], [6.919, 4.729, 8.952], [7.45, 0.07, 10.294], [7.717, 8.579, 16.502], [7.612, 5.646, 7.821], [0.862, 4.77, 13.14], [9.173, 5.46, 5.752], [1.535, 8.297, 12.362], [2.057, 3.175, 7.739], [10.387, 9.056, 6.159], [0.403, 9.697, 10.297], [5.102, 0.3, 6.144], [7.154, 5.992, 11.614], [5.566, 8.991, 8.494], [2.315, 6.144, 9.179], [1.744, 9.308, 11.071], [8.092, 1.536, 12.032], [7.103, 7.134, 5.661], [4.246, 1.61, 12.234], [1.957, 2.213, 5.326], [9.214, 3.898, 10.665], [1.336, 4.87, 5.842], [3.842, 7.361, 13.422], [7.759, 7.474, 11.767], [1.995, 2.853, 11.668], [0.153, 4.402, 10.127], [2.925, 1.55, 9.662], [8.694, 6.378, 17.313], [3.879, 1.01, 17.952], [5.312, 7.645, 19.506], [7.051, 2.793, 18.245], [1.706, 7.116, 21.648], [3.684, 5.833, 18.295], [5.143, 4.125, 19.914], [8.706, 5.75, 23.124], [10.456, 4.451, 22.753], [5.208, 1.866, 21.652], [5.208, 5.747, 23.121], [10.382, 6.115, 18.791], [8.879, 1.514, 19.593], [4.932, 5.739, 16.684], [10.481, 2.711, 18.79], [6.954, 9.699, 22.75], [6.959, 4.454, 22.751], [8.282, 10.379, 11.761], [6.948, 0.874, 18.88], [6.954, 8.227, 21.359], [5.332, 7.693, 16.663], [1.705, 1.865, 21.653], [8.639, 7.061, 19.607], [1.705, 8.556, 23.174], [8.704, 0.498, 23.128], [3.406, 7.848, 18.788], [7.098, 7.683, 18.363], [10.454, 9.701, 22.752], [3.457, 2.976, 21.367], [10.456, 2.977, 21.365], [8.703, 8.556, 23.171], [5.209, 3.307, 23.178], [1.662, 7.147, 19.558], [7.999, 9.554, 18.98], [3.658, 3.145, 17.659], [6.436, 5.694, 18.067], [5.202, 0.497, 23.123], [10.456, 8.226, 21.361], [3.456, 8.228, 21.361], [9.094, 6.95, 14.263], [8.705, 7.115, 21.646], [3.245, 4.091, 19.375], [1.862, 2.242, 19.545], [5.205, 7.115, 21.647], [3.457, 4.451, 22.754], [4.789, 0.925, 16.064], [1.707, 5.746, 23.122], [1.221, 4.51, 18.671], [6.992, 4.372, 19.406], [5.92, 5.815, 12.678], [8.539, 5.048, 11.734], [9.466, 7.719, 15.972], [2.876, 9.809, 18.407], [8.707, 3.308, 23.178], [10.249, 9.542, 15.38], [10.453, 5.698, 21.166], [5.604, 9.9, 14.134], [8.706, 1.864, 21.653], [2.332, 1.224, 16.43], [1.705, 3.304, 23.181], [3.448, 0.449, 21.167], [7.422, 0.754, 16.544], [3.456, 5.7, 21.167], [10.452, 0.448, 21.168], [9.911, 9.87, 19.301], [5.205, 8.555, 23.174], [6.953, 0.449, 21.167], [6.052, 9.7, 16.11], [5.976, 4.505, 15.555], [1.703, 0.496, 23.126], [6.958, 5.699, 21.164], [6.959, 2.978, 21.364], [3.454, 9.702, 22.752], [10.434, 8.433, 17.979], [1.982, 3.316, 16.252], [6.608, 2.593, 15.862], [9.175, 4.345, 19.128], [5.124, 1.52, 19.529], [8.734, 4.393, 16.429], [10.287, 6.483, 12.598], [6.676, 8.688, 12.97], [9.081, 0.504, 14.684], [1.422, 9.851, 16.722], [2.98, 5.352, 15.785], [2.552, 7.813, 16.831], [0.519, 6.144, 16.648], [3.702, 0.922, 14.199], [5.547, 10.052, 18.032], [2.476, 2.859, 14.222], [10.702, 0.622, 18.092], [10.372, 2.996, 16.756]]}, "run_times": ["melt and quench of 2 cells with the learned potential PET-MAD, 64 runs (162 atoms): 2,402 to 5,779 s each on 4 vCPUs (AMD EPYC, Intel Xeon).", "r²SCAN relaxation, 122 runs (162 atoms): 155 to 1,559 s each on 16 vCPUs (AMD EPYC, Intel Xeon).", "HSE06 single point, 3 runs (162 atoms): 502 to 911 s each on 16 vCPUs (AMD EPYC, Intel Xeon)."]}